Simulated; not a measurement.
{"formula": "BaAu5Ge2", "space_group": "Immm", "property": "Bader charges", "method": {"name": "r²SCAN, with Bader's analysis of the density", "program": "our DFT code", "known_error": "In our tests on over 100 crystals, our DFT code's and VASP's mean charges of an element differed by 0.01 e in the median, and by about 0.3 e at most, in perchlorates, where our DFT code's match a calculation with all the electrons."}, "notes": ["Sites are numbered by element in the order of the structure's list, and are given only where an element's atoms differ by 0.05 e or more.", "A Bader charge is not an oxidation state: in a salt it's usually smaller, and in an alloy it also counts how the atoms share the space.", "Our own script averages the atoms' charges, and gives any maximum of the density on a bond between two like atoms of a non-metal or metalloid to those atoms.", "Electrons between the atoms, as in an electride, count as an atom's unless the density has a maximum there.", "The values leave out spin–orbit coupling."], "caution": "The crystal's structure or ground state is in some doubt; see the notes after the results.", "structure": {"cell": {"a": 4.631, "b": 7.235, "c": 10.234}, "sites": [["Ba", "2a", 0, 0, 0], ["Au", "2d", 0.5, 0, 0.5], ["Au", "8l", 0, 0.1918, 0.357], ["Ge", "4j", 0.5, 0, 0.2543]], "relaxed_in": "r²SCAN", "starting_structure": "a calculated one from the Alexandria database"}, "values": {"mean_charges_e": {"Ba": 1.39, "Au": -0.42, "Ge": 0.35}, "charges_of_unlike_sites_e": {"Au1": -0.34, "Au2": -0.44}, "mean_basin_volumes_Å3": {"Ba": 25.3, "Au": 22.6, "Ge": 16.5}}, "ground_state": {"method": "r²SCAN", "program": "our DFT code", "energy_above_hull_meV_per_atom": 48, "magnetic_order": "none"}, "notes_on_the_results": {"notes": ["The remaining notes are on the crystal's structure and ground state.", "The crystal lies 48 meV per atom above another structure of this formula, one from the Materials Project in space group Pnma."]}, "run_times": {"this_property": ["Our DFT code, r²SCAN single point with Bader charges (8 atoms, 576 k-points): 54 s on 4 vCPUs (Intel Xeon)."]}}